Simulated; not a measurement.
{"formula": "Fe2Rh6B", "space_group": "Fm-3m", "property": "optical response and colour of a metal", "method": {"name": "r²SCAN", "program": "dft", "known_error": "In our tests on 21 metals, its reflectance near 633 nm missed the measured one by 4 percentage points in the median, but by 19 to 28 in copper, TiN and AuAl₂, and in an earlier test by 38 in VN."}, "notes": ["The spectrum is that of independent particles, without local fields or spin–orbit coupling. The free electrons' damping isn't calculated, but taken as 0.1 eV. The transitions between bands are smeared by 0.1 eV, and their lifetimes, which would smooth peaks and dips, are left out.", "A reflectance is a flat surface's at normal incidence, and the colour is that of its mirror reflection in daylight. They and ε are means over polarisations. The film is free-standing and has that mean ε, and the sunlight is AM1.5G. The sphere is far smaller than the wavelength, and a value for a range is a mean over photon energy.", "These are the figures of the magnetic order that is given, and can change much with that order. The plasma energy and colour can be far off if the moments are false.", "The lowest plasmon is taken as the first energy at which ε₁ rises through zero with an ε₂ under 2, or under 5 if that zero is sharp. The strongest peak of energy loss can lie far higher. Over 8 eV ε₁ often grazes zero, so the plasmon can be many eV wide, and another zero could have counted. Its energy hasn't been tested against measurement.", "The remaining notes are on the crystal's structure and ground state.", "r²SCAN puts the magnetic metals Cr, Fe and Co too low in energy beside many of their compounds, so one that has been made can seem unstable, most of all where that element is among its competing phases.", "r²SCAN can give a metal moments that are too large, or that the real one lacks, and can choose the wrong order."], "values": {"unscreened_plasma_energy_of_free_electrons_eV": 5.03, "lowest_plasmon_eV": 20.83, "interband_onset_eV": null, "reflectance_percent": {"450 nm": 68, "550 nm": 71, "633 nm": 72, "650 nm": 71}, "permittivity_at_633_nm": {"ε1": -18, "ε2": 42}, "interband_ε2": {"0.5 eV": 93, "0.75 eV": 73, "1 eV": 46, "1.25 eV": 45, "1.5 eV": 48, "2 eV": 39, "3 eV": 14, "5 eV": 5.0}, "plasmonic_quality_−ε1/ε2_at_633_nm": 0.41, "colour_CIELAB": {"L*": 88, "a*": 0, "b*": 4, "C*": 4}, "sunlight_absorbed_by_an_opaque_piece_percent": 30, "daylight_through_a_10_nm_film_percent": 13, "absorption_of_a_small_sphere_in_water_um2_per_um3": {"400 to 700 nm": 11, "700 to 1350 nm": 3.1}, "mean_interband_ε2_from_800_to_2500_nm": 59}, "structure": {"cell": {"a": 7.784}, "sites": [["Fe", "8c", 0.25, 0.25, 0.25], ["Rh", "24e", 0.2586, 0, 0], ["B", "4a", 0, 0, 0]], "relaxed_in": "r²SCAN", "starting_structure": "a calculated one from the Alexandria database"}, "ground_state": {"method": "r²SCAN", "program": "dft", "energy_above_hull_meV_per_atom": 30, "magnetic_order": "ferromagnetic"}, "notes_on_the_results": {"notes": ["The mean ε₁ first rises through zero at 1.26 eV, but with an ε₂ of 46 that is too damped to count as a plasmon. The lowest zero that is sharp, or has little loss, is the plasmon at 20.83 eV.", "The mean ε₂ of the transitions between bands is already over 1 at 0.3 eV, the lowest energy that is looked at, so no onset is given. A clear window, in which it stays under 1 just above the plasmon, is looked for only where the plasmon lies under 5 eV.", "The absorption of a small sphere of it in water has no strong, clear peak between 0.5 and 5 eV, but rises to 107 μm² per μm³ by 5 eV. The sphere's plasmon needs ε₁ near −3.5 and a small ε₂."]}, "run_times": {"this_property": ["r²SCAN single point with independent-particle optics (9 atoms, 9×9×9 k-mesh, 154 bands, k·p interpolation between the k-points, spin-polarised): 2.2 min on 4 vCPUs (AMD EPYC)."]}}